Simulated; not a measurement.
{"formula": "Sr2La2O5", "space_group": "Cmce", "property": "band gap", "method": {"name": "HSE06, without phonons or spin–orbit coupling, but for the values that name the coupling", "program": "dft"}, "notes": ["Coordinates of k are in the reciprocal axes of the conventional cell."], "structure": {"cell": {"a": 12.277, "b": 6.821, "c": 6.858}, "sites": [["Sr", "8d", 0.2063, 0, 0], ["La", "8f", 0, 0.1673, 0.667], ["O", "4a", 0, 0, 0], ["O", "16g", 0.13, 0.1585, 0.3481]], "relaxed_in": "r²SCAN", "starting_structure": "a calculated one from the Alexandria database"}, "values": {"band_gap_eV": 4.95, "gap_type": "direct", "valence_top_at": "zone-boundary point k = (1, 0, 0)", "conduction_bottom_at": "zone-boundary point k = (1, 0, 0)", "least_direct_gap_eV": 4.95, "band_gap_with_spin_orbit_eV": 4.92}, "ground_state": {"method": "r²SCAN", "program": "dft", "energy_above_hull_meV_per_atom": 60, "band_gap_eV": 3.92, "magnetic_order": "none"}, "notes_on_the_results": {"notes": ["The valence bands are as high at Γ, to within 0.01 eV.", "The gap with spin–orbit coupling is HSE06's, less the 0.03 eV that the coupling takes from the gap in r²SCAN on this structure."], "on_the_method": {"known_error": "In our tests on crystals other than halides to which it gave 4 to 6 eV, HSE06 missed 14 measured band gaps by 0.4 eV on average, nearly always too narrow, and 28 edges of absorption by as much, either way."}}, "run_times": {"this_property": ["HSE06 single point with band energies (18 atoms, 3×3×3 k-mesh, bands at 5 k-points): 17 s on 16 vCPUs (AMD EPYC).", "r²SCAN+SOC single point with band energies (18 atoms, 36 k-points, with a search for the band edges over many further k-points): 26 s on 16 vCPUs (AMD EPYC).", "Together these used 11 vCPU-minutes.", "Of these, the runs added for a study of the band edges with spin–orbit coupling (methods run: r²SCAN+SOC) used 6.9 vCPU-minutes.", "A calculation may also rest on runs that weren't added for it."]}}